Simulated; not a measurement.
{"formula": "YAgF4", "space_group": "P4/mmm", "property": "Seebeck coefficient against doping and temperature", "of": {"carriers": "holes"}, "method": {"name": "Boltzmann equation at a constant relaxation time, on r²SCAN's bands with spin–orbit coupling", "program": "The DFT code and BoltzTraP2 26.3.1", "known_error": "In our only tests with gaps over 1 eV in r²SCAN, on three oxides and TiCoSb, whose gaps reach 2.2 eV, it fell short of all 14 measured coefficients, typically by a third."}, "notes": ["BoltzTraP2 interpolated the bands from 95 k-points that symmetry leaves distinct, and misses further points near the edges by about 1 meV.", "Each mass is that of one parabolic band with as many holes and the same conductivity or Seebeck coefficient.", "The values without an axis are for grains of all orientations side by side.", "While one sign of carrier conducts, the coefficient depends on how the relaxation time changes with energy, and not on its length. The second set of values has scattering in proportion to the density of states, which in doped crystals missed measurements by more, nearly always falling short, and sometimes had the wrong sign.", "Doping only moves the Fermi level in the static crystal's bands, which is crude at 10²¹ per cm³. Phonon drag and polarons are left out, and whether the crystal can be so doped or so heated isn't calculated.", "The remaining notes are on the crystal's structure and ground state.", "r²SCAN puts Cu's and Ag's filled d levels too high, so such a compound's gap is typically 1 to 2 eV too narrow, and can close."], "caution": "Some of these results are doubtful; see the notes after them.", "values": {"net_doping_per_cm3": [1e+18, 1e+19, 1e+20, 1e+21], "seebeck_coefficient_microvolt_per_K": {"300 K": [861, 663, 464, 263], "600 K": [885, 687, 488, 288], "900 K": [908, 710, 511, 312]}, "seebeck_coefficient_with_scattering_by_density_of_states_microvolt_per_K": {"300 K": [855, 657, 458, 261], "600 K": [889, 690, 492, 292], "900 K": [913, 714, 516, 316]}, "seebeck_coefficient_by_axis_microvolt_per_K": {"a": {"300 K": [862, 664, 465, 265], "600 K": [882, 684, 485, 285], "900 K": [899, 700, 502, 302]}, "c": {"300 K": [861, 662, 464, 262], "600 K": [887, 688, 490, 290], "900 K": [913, 714, 516, 317]}}, "conductivity_over_relaxation_time_1e18_per_ohm_m_s": {"300 K": [0.0013, 0.013, 0.13, 1.3], "600 K": [0.0009, 0.009, 0.09, 0.88], "900 K": [0.00067, 0.0067, 0.067, 0.65]}, "conductivity_over_relaxation_time_by_axis_1e18_per_ohm_m_s": {"a": {"300 K": [0.00066, 0.0066, 0.066, 0.65], "600 K": [0.00045, 0.0045, 0.045, 0.44], "900 K": [0.00032, 0.0032, 0.032, 0.31]}, "c": {"300 K": [0.0027, 0.027, 0.27, 2.6], "600 K": [0.0018, 0.018, 0.18, 1.8], "900 K": [0.0014, 0.014, 0.14, 1.3]}}, "fermi_level_below_the_valence_band_top_eV": {"300 K": [-0.21, -0.15, -0.09, -0.03], "600 K": [-0.46, -0.34, -0.22, -0.1], "900 K": [-0.72, -0.54, -0.37, -0.18]}, "conductivity_mass_in_electron_masses": {"300 K": [21, 21, 21, 22], "600 K": [31, 31, 31, 32], "900 K": [42, 42, 42, 43]}, "seebeck_mass_in_electron_masses": {"300 K": [17, 17, 17, 16], "600 K": [10, 10, 10, 10], "900 K": [8.3, 8.3, 8.2, 8.0]}, "highest_power_factor_over_relaxation_time_1e10_W_per_m_K2_s": {"300 K": 9.0, "600 K": 7.3, "900 K": 6.3}, "doping_at_that_power_factor_per_cm3": {"300 K": 1e+21, "600 K": 1e+21, "900 K": 1e+21}, "seebeck_coefficient_at_that_power_factor_microvolt_per_K": {"300 K": 263, "600 K": 288, "900 K": 312}, "gap_of_these_bands_eV": 3.05}, "structure": {"cell": {"a": 3.817, "c": 5.851}, "sites": [["Ag", "1a", 0, 0, 0], ["Y", "1d", 0.5, 0.5, 0.5], ["F", "4i", 0, 0.5, 0.2852]], "relaxed_in": "r²SCAN", "starting_structure": "a calculated one, made by putting other elements into a structure from the Materials Project or the Crystallography Open Database and relaxing it with the learned potential PET-OMat"}, "ground_state": {"method": "r²SCAN", "program": "dft", "energy_above_hull_meV_per_atom": 43, "magnetic_order": "none"}, "notes_on_the_results": {"notes": ["The holes are so heavy that they may hop rather than move in bands, which the calculation assumes.", "The bands have a gap of 3.05 eV, against a gap of 3.18 eV without spin–orbit coupling.", "Within 0.3 eV of their top, the valence bands have maxima at Γ (one valley), at Γ (one valley, 0.18 eV lower) and at Z (one valley, 0.26 eV lower). Valleys with a barrier of under 15 meV between them count as one.", "The highest power factor is sought among the dopings of 10¹⁷ to 10²¹ per cm³ that give the coefficient the carriers' own sign, and leave the Fermi level within 0.5 eV of the gap. At 300, 600 and 900 K it is still rising at one of those limits.", "The remaining notes are on the crystal's structure and ground state.", "The crystal lies 43 meV per atom above another structure of this formula, one built by analogy with a form of KGdF₄, in space group Pnma."]}, "run_times": {"this_property": ["r²SCAN+SOC single point with band energies, 3 runs (6 atoms, 100 k-points): from 8 s (bands at 16 k-points) to 16 s (bands at 43 k-points) on 4 vCPUs (Intel Xeon), summing to 33 s.", "BoltzTraP2, band interpolation and Boltzmann transport (6 atoms, 6 bands, 95 irreducible k-points): 8 s on 4 vCPUs (AMD EPYC).", "BoltzTraP2, band interpolation and search for valleys (6 atoms, 6 bands, 95 irreducible k-points): 3 s on 4 vCPUs (AMD EPYC).", "Together these used 2.9 vCPU-minutes."]}}